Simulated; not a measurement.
{"formula": "Zr5W", "space_group": "Cm", "property": "plasma frequency and Fermi velocity", "method": {"name": "r²SCAN", "program": "The DFT code and BoltzTraP2 26.3.1", "known_error": "In our tests on 28 metals, its plasma frequencies missed the measured ones by 13% in the median and were mostly too high, most of all in the magnets Fe and FeSn, at 1.7 and 2.6 times the measured."}, "notes": ["BoltzTraP2 interpolated the bands from 1171 irreducible k-points. The sums over the Fermi surface are at 300 K, without spin–orbit coupling. The plasma frequency is Drude's, unscreened. All electrons are taken to have one mean free path λ, which isn't calculated. Correlations that make electrons heavier are left out."], "values": {"plasma_frequency_eV": 3.67, "rms_fermi_velocity_1e5_m_per_s": 3.1, "resistivity_times_mean_free_path_1e-16_ohm_m2": 12.0, "lowest_plasma_frequency_eV": 3.09, "highest_plasma_frequency_eV": 4.39, "resistivity_times_mean_free_path_along_best_axis_1e-16_ohm_m2": 8.58, "resistivity_times_mean_free_path_along_worst_axis_1e-16_ohm_m2": 15.9}, "structure": {"cell": {"a": 11.155, "b": 3.433, "c": 7.306, "beta": 110.01}, "sites": [["Zr", "2a", 0, 0, 0], ["Zr", "2a", 0.0107, 0, 0.4389], ["Zr", "2a", 0.3062, 0, 0.1513], ["Zr", "2a", 0.324, 0, 0.6129], ["Zr", "2a", 0.6458, 0, 0.7929], ["W", "2a", 0.6676, 0, 0.308]], "relaxed_in": "r²SCAN", "starting_structure": "a calculated one from the Alexandria database"}, "ground_state": {"method": "r²SCAN", "program": "dft", "energy_above_hull_meV_per_atom": 132, "magnetic_order": "none"}, "notes_on_the_results": {"notes": ["The plasma frequency is 4.39 eV along b, 3.40 at 7° from c and 3.09 at 7° from the normal to the bc plane, with a root mean square of 3.67. On their own k-mesh, these sums have 1.18 states per eV and atom at the Fermi level.", "The resistivity times λ is 8.58 × 10⁻¹⁶ Ω m² along b, 14.1 at 5° from c and 15.9 at 5° from the normal to the bc plane, with a harmonic mean of 12.0."]}, "run_times": {"this_property": ["r²SCAN single point with band energies, 5 runs (6 atoms, 392 k-points): from 10 s (bands at 320 k-points) to 29 s (bands at 1,171 k-points) on 16 vCPUs, summing to 94 s.", "BoltzTraP2, band interpolation and Boltzmann transport, 3 runs (6 atoms, 8 bands): from 3 s (168 irreducible k-points) to 6 s (1,171 irreducible k-points) on 4 vCPUs (Intel Xeon), summing to 12 s.", "Together these used 26 vCPU-minutes."]}}